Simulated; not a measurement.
{"formula": "NiPO4", "space_group": "Pnma", "property": "band gap", "method": {"name": "HSE06, without phonons or spin–orbit coupling", "program": "dft", "known_error": "In our tests on 44 magnetic insulators of 3d metals, HSE06 missed the measured gap, mostly an edge of absorption, by 0.7 eV on average, and was usually too wide."}, "notes": ["Those differ slightly, which adds to the error of any difference between the runs, and can by itself fail a check.", "HSE06 can hold up moments and open a false gap in a compound that is really a metal, as many with one d electron or a mixed valence are.", "The remaining notes are on the crystal's structure and ground state.", "r²SCAN+U can choose the wrong magnetic order, or give one to a crystal that really has none."], "caution": "The crystal's structure or ground state is in some doubt; see the notes after the results.", "structure": {"cell": {"a": 9.573, "b": 5.632, "c": 4.675}, "sites": [["Ni", "4c", 0.2274, 0.25, 0.0652], ["P", "4c", 0.4102, 0.25, 0.6137], ["O", "4c", 0.0664, 0.25, 0.8273], ["O", "4c", 0.3902, 0.25, 0.2915], ["O", "8d", 0.1639, 0.5389, 0.2701]], "relaxed_in": "r²SCAN+U (U = 2.4 eV on Ni)", "starting_structure": "a calculated one from the Alexandria database"}, "values": {"band_gap_eV": 0.18, "gap_type": "direct", "valence_top_at": "Γ", "conduction_bottom_at": "Γ", "least_direct_gap_eV": 0.18, "sizes_of_the_largest_moments_within_atomic_spheres_μB": {"Ni": 1.06}}, "ground_state": {"method": "r²SCAN+U", "program": "dft", "energy_above_hull_meV_per_atom": 149, "band_gap_eV": 0.0, "magnetic_order": "ferromagnetic"}, "notes_on_the_results": {"notes": ["Both edges belong to the majority spin.", "The remaining notes are on the crystal's structure and ground state.", "Another structure of this formula, one from the Materials Project in space group P2_1/m, lies 25 meV per atom below the crystal.", "The crystal comes out as a metal with its U, which suits insulators: a U favours moments, and an order of charges or orbitals that would open a gap can be missed."]}, "run_times": {"this_property": ["HSE06 single point with band energies, 2 runs (24 atoms, 64 k-points, spin-polarised): 2.8 min (bands at 4 k-points) and 3.0 min (bands at 5 k-points) on 16 vCPUs (AMD EPYC).", "PBEsol+U single point, 2 runs (24 atoms, 12 k-points, spin-polarised): 9 to 10 s each on 4 vCPUs (AMD EPYC).", "PBEsol+U search for the lowest filling of the orbitals (24 atoms, 12 k-points, spin-polarised, light settings): 13 s on 4 vCPUs (AMD EPYC).", "HSE06 single point with band energies (24 atoms, 64 k-points, bands at 5 k-points, spin-polarised): 8.8 min on 16 vCPUs (AMD EPYC).", "Together these used 4.0 vCPU-hours."]}}